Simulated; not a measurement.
{"formula": "BaSrGaGeN", "space_group": "P2_1/m", "property": "effective masses", "method": {"name": "r²SCAN+rVV10 without spin–orbit coupling or phonons, as the bare bands' conductivity masses, averaged over each edge's carriers at 300 K", "program": "The DFT code and BoltzTraP2 26.3.1", "known_error": "Our tests don't cover masses that fail their checks, or that are from a gap under 0.1 eV."}, "caution": "Some of these results are doubtful; see the notes after them.", "structure": {"cell": {"a": 7.057, "b": 4.111, "c": 9.007, "beta": 108.74}, "sites": [["Ba", "2e", 0.2078, 0.25, 0.4621], ["Sr", "2e", 0.1854, 0.25, 0.881], ["Ga", "2e", 0.5362, 0.25, 0.236], ["Ge", "2e", 0.6692, 0.25, 0.8103], ["N", "2e", 0.8179, 0.25, 0.3172]], "relaxed_in": "r²SCAN+rVV10", "starting_structure": "a calculated one from the Open Quantum Materials Database"}, "values": {"electron_mass_mₑ": null, "hole_mass_mₑ": null}, "ground_state": {"method": "r²SCAN+rVV10", "program": "dft", "energy_above_hull_meV_per_atom": 19, "magnetic_order": "none"}, "notes_on_the_results": {"notes": ["Carrier masses, by BoltzTraP2 on the DFT code's bands in r²SCAN+rVV10 without spin–orbit coupling, whose gap is 0.08 eV. They are averaged over the carriers in all of a band edge's valleys at 300 K, with one relaxation time. Below, k is in the reciprocal axes of the conventional cell. The figures in these notes are only a guide, and aren't given as values.", "Electrons, whose edge lies at a point near k = (0.5, 0.47, −0.5): 0.33 mₑ along b, 0.39 at 9° from [101] and 1.22 at 6° from [10−1], with a harmonic mean of 0.47. Their density-of-states mass, with all bands and valleys, is 0.99 mₑ. At the edge's own wavevector, the next band lies 0.10 eV higher. Among the states within 0.1 eV of the edge, that vertical distance falls to zero.", "Holes, whose edge lies at Γ: 0.087 mₑ along b, 1.00 at 5° from c and 7.59 at 5° from the normal to the bc plane, with a harmonic mean of 0.24. Their density-of-states mass, with all bands and valleys, is 0.76 mₑ. At the edge's own wavevector, the next band lies 0.65 eV lower. Among the states within 0.1 eV of the edge, that vertical distance falls to about 0.48 eV.", "With a gap under 0.1 eV the masses are unsure, since a slight error in the levels could close it, or change a light mass greatly.", "The remaining notes are on the crystal's structure and ground state.", "In r²SCAN+rVV10, a gap as narrow as this crystal's is often half the real one, or less."]}, "run_times": {"this_property": ["r²SCAN+rVV10 single point with band energies, 6 runs (10 atoms, 96 k-points): from 8 s (bands at 63 k-points) to 15 s (bands at 149 k-points) on 16 vCPUs (AMD EPYC), summing to 71 s.", "BoltzTraP2, band interpolation and Boltzmann transport (10 atoms, 4 bands, 707 irreducible k-points): 23 s on 4 vCPUs (AMD EPYC).", "Together these used 20 vCPU-minutes."]}}